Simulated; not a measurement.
{"formula": "CdTe", "space_group": "F-43m", "property": "a calculation that gave no result", "of": {"calculation": "a search for hops in a learned potential", "settings": {"ion": "Te", "by": "interstitial"}}, "method": {"name": "a search for hops in a learned potential, for the crystal as relaxed in r²SCAN+rVV10", "program": "UPET 0.3.1, and the DFT code"}, "notes": ["The remaining notes are on the crystal's structure and ground state.", "Without spin–orbit coupling, a narrow gap in r²SCAN+rVV10 of a compound of Sb, Te, Hg or Tl can be too wide as well as too narrow.", "With spin–orbit coupling a gap in r²SCAN+rVV10 is usually too narrow, so it needn't be nearer the real one than the gap without."], "structure": {"cell": {"a": 6.52}, "sites": [["Cd", "4a", 0, 0, 0], ["Te", "4c", 0.25, 0.25, 0.25]], "relaxed_in": "r²SCAN+rVV10", "starting_structure": "a measured one from the Crystallography Open Database"}, "ground_state": {"method": "r²SCAN+rVV10", "program": "dft", "energy_above_hull_meV_per_atom": 0, "magnetic_order": "none"}, "notes_on_the_results": {"notes": ["No barrier is given for interstitial Te, since the learned potential PET-MAD lets the extra Te bond to another, as a neutral atom would and an ion wouldn't, so it may have missed the ion's own hops. So DFT had no sound path to calculate. The search ran in the learned potential PET-MAD, in a supercell of 54 atoms that repeats every 13.8 Å, with the crystal's lattice held. The interstitial and its saddles were then relaxed again in a cell of 324 atoms (24.0 Å), whose energies are given. The potential has no notion of charge. The interstitial is a pair of Te atoms 2.79 Å apart that share one Te site. Energies are counted from the interstitial's lowest form. The lowest hops are one in which 3 atoms move together, by 1.82, 1.47 and 1.45 Å, with its saddle at 0.15 eV; one in which 2 atoms move together, by 2.01 and 0.77 Å, at 0.22 eV. Of 7 candidate hops, 4 were followed to a saddle, and 2 of those proved to be several hops in a row. As the potential relaxes them, without DFT, the hops that it followed to a saddle cross the crystal along ⟨110⟩ at 0.15 eV. That figure doesn't count as a value. Every barrier, place, length and energy here, but the perfect crystal's, comes from structures that the learned potential relaxed and DFT didn't. In the supercell the potential has 0.21 eV for the saddle that limits its own easiest path, and on the same structures, with no atom moved, a second potential, PET-OMat, has 0.13 eV."]}, "run_times": {"this_calculation": ["The learned potential PET-MAD, relaxations and nudged elastic bands for an interstitial's hops (55 atoms, at least 4 paths, minima and saddles relaxed again with 325 atoms): 3.6 min on 16 vCPUs (AMD EPYC)."]}}